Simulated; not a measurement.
{"formula": "C2H5N3S2", "space_group": "P2_1", "property": "Bader charges", "method": {"name": "r²SCAN+rVV10, with Bader's analysis of the density", "program": "our DFT code", "known_error": "In our tests on over 100 crystals, our DFT code's and VASP's mean charges of an element differed by 0.01 e in the median, and by about 0.3 e at most, in perchlorates, where our DFT code's match a calculation with all the electrons."}, "notes": ["Sites are numbered by element in the order of the structure's list, and are given only where an element's atoms differ by 0.05 e or more.", "A Bader charge is not an oxidation state: in a salt it's usually smaller, and in an alloy it also counts how the atoms share the space.", "Our own script averages the atoms' charges, and gives any maximum of the density on a bond between two like atoms of a non-metal or metalloid to those atoms.", "The remaining notes are on the crystal's structure and ground state.", "In a crystal of molecules, the gap in r²SCAN+rVV10 was typically 35 to 45% narrower than by G₀W₀ in our tests."], "caution": "The crystal's structure or ground state is in some doubt; see the notes after the results.", "values": {"mean_charges_e": {"C": 0.87, "H": 0.48, "N": -1.31, "S": -0.11}, "charges_of_unlike_sites_e": {"C1": 1.83, "C2": 1.82, "C3": -0.07, "C4": -0.09, "S1": -0.01, "S2": -0.19, "S3": -0.01, "S4": -0.22}, "mean_basin_volumes_Å3": {"C": 6.8, "H": 3.0, "N": 14.4, "S": 28.9}}, "structure": {"cell": {"a": 4.18, "b": 10.268, "c": 12.103, "beta": 90.96}, "sites": [["C", "2a", 0.0577, 0, 0.1609], ["C", "2a", 0.1072, 0.9869, 0.652], ["C", "2a", 0.3973, 0.0211, 0.3336], ["C", "2a", 0.4441, 0.9554, 0.8235], ["H", "2a", 0.0907, 0.1511, 0.7421], ["H", "2a", 0.0524, 0.8454, 0.0592], ["H", "2a", 0.0529, 0.8255, 0.5557], ["H", "2a", 0.1638, 0.6465, 0.377], ["H", "2a", 0.1528, 0.4622, 0.4908], ["H", "2a", 0.1393, 0.1586, 0.2533], ["H", "2a", 0.2448, 0.6538, 0.8711], ["H", "2a", 0.2528, 0.5318, 0.969], ["H", "2a", 0.3151, 0.8345, 0.1761], ["H", "2a", 0.4017, 0.8368, 0.6888], ["N", "2a", 0.0006, 0.4207, 0.4345], ["N", "2a", -0.0076, 0.606, 0.3281], ["N", "2a", 0.1516, 0.8839, 0.1287], ["N", "2a", 0.1609, 0.566, 0.8962], ["N", "2a", 0.1826, 0.061, 0.2522], ["N", "2a", 0.328, 0.9254, 0.7183], ["S", "2a", 0.3727, 0.0983, 0.886], ["S", "2a", 0.3377, 0.3329, 0.1172], ["S", "2a", 0.4699, 0.3672, 0.656], ["S", "2a", 0.5052, 0.1438, 0.4222]], "relaxed_in": "r²SCAN+rVV10", "starting_structure": "a measured one from the Crystallography Open Database"}, "ground_state": {"method": "r²SCAN+rVV10", "program": "our DFT code", "energy_above_hull_meV_per_atom": 71, "magnetic_order": "none"}, "notes_on_the_results": {"notes": ["The remaining notes are on the crystal's structure and ground state.", "Learned potentials relaxed some other structures of this formula and put them higher, and DFT didn't calculate them, so one may still be lower."]}, "run_times": {"this_property": ["Our DFT code, r²SCAN+rVV10 single point with Bader charges (48 atoms, 84 k-points): 35 s on 16 vCPUs (Intel Xeon)."]}}